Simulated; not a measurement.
{"formula": "Ta2O5", "space_group": "C2", "property": "spontaneous polarisation and its reversal", "method": {"name": "r²SCAN, by the Berry phase along a path from a relaxed non-polar structure, at 0 K", "program": "The DFT code, with our own scripts for that structure, the path, the branch and the barrier", "known_error": "In our tests on 22 ferroelectric phases, the polarisation at 0 K was typically 28% from the one measured at finite temperature and usually too high, by half or more in all five with barriers under 5 meV per atom. At worst it was 6.6 times the measured one in SrBi₂Ta₂O₉ and 3.5 times in Sn₂P₂S₆, or 1.9 and 2.3 times other published values, which we took up only after seeing those misses. No measurement tests the barrier or the field."}, "notes": ["The polarisation by this route is the change from the reference, a non-polar structure halfway to the reversed crystal, on the one branch that the Berry phase follows over 6 points of a path from there to the crystal, which are interpolated and not relaxed. It is the charge that this route carries, and one that moves other atoms, or turns whole molecules, can give another size or the opposite sign.", "The reference was relaxed with its symmetry held, and is given with its own axes, origin and order of sites.", "The reference is the top of the path. Another route could be easier.", "Of four far references that were found, DFT was given only the one that a learned potential, PET-OMat, chose after relaxing each itself. No value here is the potential's.", "The values leave out spin–orbit coupling.", "The remaining notes are on the crystal's structure and ground state.", "The gap in r²SCAN is typically 20 to 30% too narrow, by our tests."], "caution": "Some of these results are doubtful; see the notes after them.", "structure": {"cell": {"a": 6.028, "b": 5.129, "c": 5.768, "beta": 118.21}, "sites": [["Ta", "4c", 0.1906, 0, 0.7938], ["O", "2a", 0, 0.7608, 0], ["O", "4c", 0.0751, 0.3295, 0.8522], ["O", "4c", 0.1751, 0.9763, 0.4597]], "relaxed_in": "r²SCAN", "starting_structure": "a calculated one from the Materials Project"}, "values": {"spontaneous_polarisation_μC_per_cm2": null, "switching_barrier_upper_bound_meV_per_atom": 84.8, "polar_well_depth_upper_bound_meV_per_atom": 84.8, "ideal_switching_field_upper_bound_MV_per_cm": null, "polarisation_by_this_route_μC_per_cm2": 4.6, "its_components_along_the_axes_μC_per_cm2": {"b": -4.6}, "quanta_between_branches_μC_per_cm2": {"b": 105}, "shifts_along_the_polarisation_Å": {"Ta": 0.13, "O1": 0.07, "O2": -0.28, "O3": 0.25}, "reference_band_gap_eV": 2.29, "reference_energy_above_the_crystal_meV_per_atom": 84.8, "reference_structure": {"space_group": "F222", "cell": {"a": 5.692, "b": 7.163, "c": 9.83}, "sites": [["Ta", "8g", 0, 0, 0.3482], ["O", "4c", 0.25, 0.25, 0.25], ["O", "8f", 0, 0.3294, 0], ["O", "8i", 0.25, 0.5952, 0.25]]}}, "ground_state": {"method": "r²SCAN", "program": "dft", "energy_above_hull_meV_per_atom": 413, "magnetic_order": "none"}, "notes_on_the_results": {"notes": ["The polarisation is given as this route's and not as the crystal's, since the route carries so little charge for its barrier that a field is unlikely to drive it.", "The shifts of the crystal's sites run from the reference to the crystal, and are measured from the mean of the O atoms. The largest shift in any direction is 0.81 Å, of O.", "No switching field is given, since that needs a clear barrier, and a polarisation that is sizeable and grows steadily all along the path.", "The path has a gap at every point that was calculated.", "The search went on to far references, which take a large shear, or a shift of over 1.2 Å for some atom or 0.56 Å as a root mean square. Their paths' values are printed only for comparison, since a real crystal may well not switch by so long a route.", "A far one, in space group P-4m2, lies 359 meV per atom above the crystal. Its unrelaxed path's barrier is 359 meV per atom, and it carries 4.6 μC/cm².", "The remaining notes are on the crystal's structure and ground state.", "The crystal lies 413 meV per atom above another structure of this formula, one built by analogy with a form of Nb₂O₅, in space group C2/c."]}, "run_times": {"this_property": ["r²SCAN relaxation, 9 runs (7 atoms): from 5 s (100 k-points, 2 steps) to 22 s (140 k-points, 17 steps) on 4 vCPUs (AMD EPYC), summing to 1.9 min.", "r²SCAN relaxation (7 atoms, 441 k-points, 2 steps): 7 s on 16 vCPUs (AMD EPYC).", "r²SCAN single point, 2 runs (7 atoms): 10 s (384 k-points) and 13 s (420 k-points) on 4 vCPUs (AMD EPYC).", "r²SCAN single point with band energies, 4 runs (7 atoms): from 6 s (100 k-points, bands at 10 k-points) to 10 s (96 k-points, bands at 115 k-points) on 4 vCPUs (AMD EPYC), summing to 31 s.", "r²SCAN single point with Berry-phase polarisation, 7 runs (7 atoms): from 36 s to 57 s (both of those: 9×9×9 k-mesh) on 4 vCPUs (AMD EPYC), summing to 5.4 min.", "r²SCAN single point with Berry-phase polarisation, 9 runs (7 atoms, 11×11×11 k-mesh): 13 to 30 s each on 16 vCPUs (AMD EPYC), summing to 3.5 min.", "The learned potential PET-OMat, screening of polarisation-switching paths (7 atoms, 4 paths): 16 s on 4 vCPUs (Intel Xeon).", "Together these used 92 vCPU-minutes."]}}